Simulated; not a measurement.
{"formula": "Cl", "space_group": "Cmce", "property": "orbital make-up of the electronic states", "method": {"name": "r²SCAN+rVV10, with Löwdin's projections of the states", "program": "our DFT code", "known_error": "In our tests on 61 crystals, our DFT code and VASP agreed within 0.05 eV on a centre and 1 point on a share nine times in ten, but another choice of orbitals often changes a share by 10 to 60% of itself, and typically moves a centre by 0.1 eV, or by 0.3 for an early metal's d and 0.7 for a metal's p."}, "notes": ["Our DFT code projects the states on free atoms' orbitals, made orthogonal by Löwdin's method, and our own script averages over energy, so counts and shares are approximate.", "A shell's centre is the mean energy of the middle 80% of its filled states, over all its element's atoms, and its marks are the means around their 10% and 90% points. Its count includes its share of the bonds, so a formally empty shell has one too.", "Energies are from the valence-band top, and states are counted down to −17 eV. A shell may have gaps between its marks, so its centre is a mean and needn't be a level. Weight in a distant band can pull a mark far out, and the centre too.", "The shares of the highest filled and the lowest empty state are means over any states that are degenerate with them. Those within 0.3 eV can differ, since a flatter band nearby can outweigh that state.", "The rest of the states lies in shells that aren't named, such as most elements' outer s, or in no orbital, as between the atoms.", "The remaining notes are on the crystal's structure and ground state.", "In a crystal of molecules, the gap in r²SCAN+rVV10 was typically 35 to 45% narrower than by G₀W₀ in our tests."], "values": {"filled_shells": {"Cl 3p": {"electrons_per_atom": 4.9, "centre_eV": -2.5, "lower_mark_eV": -5.4, "upper_mark_eV": -0.3}}, "shares_within_0.3_eV_of_the_valence_band_top_percent": {"Cl 3p": 99, "the rest": 1}, "shares_within_0.3_eV_of_the_conduction_band_bottom_percent": {"Cl 3p": 90, "the rest": 10}, "shares_of_the_highest_filled_state_percent": {"Cl 3p": 100}, "shares_of_the_lowest_empty_state_percent": {"Cl 3p": 89, "the rest": 11}}, "structure": {"cell": {"a": 6.247, "b": 4.019, "c": 8.143}, "sites": [["Cl", "8f", 0, 0.1245, 0.1075]], "relaxed_in": "r²SCAN+rVV10", "starting_structure": "a measured one from the Crystallography Open Database"}, "ground_state": {"method": "r²SCAN+rVV10", "program": "our DFT code", "energy_above_hull_meV_per_atom": 0, "magnetic_order": "none"}, "notes_on_the_results": {"notes": ["The remaining notes are on the crystal's structure and ground state.", "Its volume ends 10% smaller and its cell's b ends 10% shorter than in the measured structure from which it began. The calculation leaves out thermal and zero-point expansion.", "An estimate puts this formula's other structure higher. It rests on a stored DFT result in our DFT code's r²SCAN+rVV10."]}, "run_times": {"this_property": ["Our DFT code, r²SCAN+rVV10 single point with density of states (4 atoms, 192 k-points, 1,792-point k-mesh for the density of states): 4 s on 16 vCPUs (AMD EPYC)."]}}